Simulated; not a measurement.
{"formula": "V6FeRh", "space_group": "Cmmm", "property": "relaxed structure and formation energy", "method": {"name": "r²SCAN", "program": "dft", "known_error": "On magnetic metals in our tests, it missed measured formation enthalpies by 0.08 eV per atom and volumes by 2% on average. Its competing phases and elements may have used any of our builds. Put on one zero, their energies agreed within 0.13 meV per atom in nine of ten, but about one magnetic run in fifty ended in another state."}, "notes": ["A learned potential took the relaxation's first steps, and DFT finished it. No distortion of lower symmetry was looked for, except any that an order of spins or orbitals brings, so the crystal may be unstable against one.", "The hull is built from a list of measured and predicted phases of these elements, in the same method. Most of those were relaxed by a learned potential and then loosely by DFT, which in a few left the potential's cell as it was.", "In our tests the cohesive energies of 22 transition metals missed by 0.4 eV per atom on average, and a compound carries its elements' errors in proportion.", "The states at the Fermi level are averaged over about 0.1 eV.", "A label such as V1 counts that element's sites, in the structure's order.", "The formation energy is relative to bcc V, ferromagnetic bcc Fe and fcc Rh.", "Our list of phases has no other structure of this formula, so none was compared.", "r²SCAN puts the magnetic metals Cr, Fe and Co too low in energy beside many of their compounds, so one that has been made can seem unstable, most of all where that element is among its competing phases. In our tests, the formation energies of CoSb, Co₂P, Zr₂Co, HfCo₂, FeGe, FeSi and Cr₃Si lay about 0.1 to 0.2 eV per atom above measured ones, but those of Pt's alloys with Cr or Fe (CrPt₃, FePt, FePt₃ and Fe₃Pt) lay about as far below.", "r²SCAN can give a metal moments that are too large, or that the real one lacks, and can choose the wrong order."], "values": {"formation_energy_eV_per_atom": -0.184, "energy_above_hull_meV_per_atom": 42, "cohesive_energy_eV_per_atom": 4.95, "band_gap_eV": 0.0, "states_at_fermi_level_per_eV_per_atom": 0.68, "unenhanced_sommerfeld_coefficient_mJ_per_K2_per_mol_of_atoms": 1.61, "density_g_per_cm3": 7.44, "volume_Å3_per_atom": 12.95, "magnetic_order": "ferrimagnetic", "kind_of_order_is_decided_in_this_method": true, "net_moment_μB_per_formula_unit": 0.79, "dimensions_of_bonding": 3, "is_polar": false, "nearest_neighbours_Å": {"V–Fe": 2.53, "V–V": 2.53, "V–Rh": 2.57}, "neighbours": {"V1": "10 V (4 at 2.56, 4 at 2.95 and 2 at 2.97 Å), 2 Fe at 2.57 Å and 2 Rh at 2.57 Å", "V2": "10 V at 2.53 to 3.06 Å, 2 Fe at 2.53 Å and 2 Rh at 2.58 Å", "V3": "10 V (8 at 2.53 to 2.60 and 2 at 2.97 Å), 2 Fe at 2.94 Å and 2 Rh at 2.96 Å", "Fe": "12 V (4 at 2.53, 4 at 2.57 and 4 at 2.94 Å) and 2 Rh at 2.97 Å", "Rh": "12 V (4 at 2.57, 4 at 2.58 and 4 at 2.96 Å) and 2 Fe at 2.97 Å"}, "lowest_mixture_of_other_formulas": [{"formula": "V7Rh", "space_group": "I4/mmm", "share_of_atoms": 0.625, "formation_energy_eV_per_atom": -0.214, "structure_is_from": "Alexandria"}, {"formula": "VFe2", "space_group": "I4/mmm", "share_of_atoms": 0.188, "formation_energy_eV_per_atom": -0.127, "structure_is_by_analogy": true}, {"formula": "V3Rh", "space_group": "Pm-3n", "share_of_atoms": 0.188, "formation_energy_eV_per_atom": -0.365, "structure_is_from": "the Materials Project"}], "energy_above_that_mixture_meV_per_atom": 42}, "structure": {"cell": {"a": 5.942, "b": 8.375, "c": 4.165}, "sites": [["V", "4e", 0.25, 0.25, 0], ["V", "4h", 0.2427, 0, 0.5], ["V", "4j", 0, 0.2482, 0.5], ["Fe", "2a", 0, 0, 0], ["Rh", "2b", 0.5, 0, 0]], "relaxed_in": "r²SCAN", "before_relaxation": {"source": "a calculated one from the Alexandria database", "space_group": "Cmmm", "cell": {"a": 5.915, "b": 8.391, "c": 4.172}, "sites": [["V", "4e", 0.25, 0.25, 0], ["V", "4h", 0.2388, 0, 0.5], ["V", "4j", 0, 0.2494, 0.5], ["Fe", "2a", 0, 0, 0], ["Rh", "2b", 0.5, 0, 0]]}}, "run_times": {"relaxation_and_ground_state": ["The learned potential PET-OMat, first guess at the structure, which DFT may not use (8 atoms): 7 s on 4 vCPUs (Intel Xeon).", "r²SCAN single point (8 atoms, 90 k-points, spin-polarised): 31 s on 4 vCPUs (AMD EPYC).", "r²SCAN single point (8 atoms, 420 k-points, spin-polarised, light settings): 89 s on 16 vCPUs (AMD EPYC).", "r²SCAN relaxation, 3 runs (spin-polarised): from 17 s (8 atoms, 420 k-points, 7 steps) to 35 s (16 atoms, 240 k-points, 6 steps) on 16 vCPUs (AMD EPYC), summing to 87 s.", "r²SCAN single point, 16 runs (8 atoms, light settings): from 11 s (420 k-points) to 26 s (420 k-points, spin-polarised) on 4 vCPUs (AMD EPYC), summing to 5.9 min.", "r²SCAN single point, 17 runs (spin-polarised): from 13 s (8 atoms, 864 k-points) to 35 s (16 atoms, 420 k-points) on 16 vCPUs (AMD EPYC), summing to 6.5 min.", "r²SCAN single point with band energies (8 atoms, 840 k-points, bands at 346 k-points, spin-polarised): 19 s on 16 vCPUs (AMD EPYC).", "Together these used 3.0 vCPU-hours."]}}